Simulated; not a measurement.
{"formula": "La5GeBi4", "space_group": "I4/m", "property": "optical response and colour of a metal", "method": {"name": "r²SCAN+rVV10", "program": "dft", "known_error": "In our tests on 21 metals, its reflectance near 633 nm missed the measured one by 4 percentage points in the median, but by 19 to 28 in copper, TiN and AuAl₂, and in an earlier test by 38 in VN."}, "notes": ["The spectrum is that of independent particles, without local fields or spin–orbit coupling. The free electrons' damping isn't calculated, but taken as 0.1 eV. The transitions between bands are smeared by 0.1 eV, and their lifetimes, which would smooth peaks and dips, are left out.", "A reflectance is a flat surface's at normal incidence, and the colour is that of its mirror reflection in daylight. They and ε are means over polarisations. The film is free-standing and has that mean ε, and the sunlight is AM1.5G. The sphere is far smaller than the wavelength, and a value for a range is a mean over photon energy. The dip is the lowest clear local minimum from 390 to 750 nm, and its place is only rough.", "r²SCAN+rVV10 misplaces the f levels of La, so the transitions from or to them are unreliable.", "The lowest plasmon is taken as the first energy at which ε₁ rises through zero with an ε₂ under 2, or under 5 if that zero is sharp. The strongest peak of energy loss can lie far higher. Over 8 eV ε₁ often grazes zero, so the plasmon can be many eV wide, and another zero could have counted. Its energy hasn't been tested against measurement."], "caution": "The crystal's structure or ground state is in some doubt; see the notes after the results.", "values": {"unscreened_plasma_energy_of_free_electrons_eV": 2.56, "least_unscreened_plasma_energy_over_polarisations_eV": 2.46, "polarisation_of_plasmon_and_onset": "along c", "lowest_plasmon_eV": 9.67, "interband_onset_eV": null, "reflectance_percent": {"450 nm": 36, "550 nm": 32, "633 nm": 34, "650 nm": 34}, "permittivity_at_633_nm": {"ε1": 6.0, "ε2": 8.8}, "dip_in_reflectance": {"wavelength_nm": 530, "reflectance_percent": 32}, "interband_ε2": {"0.5 eV": 16, "0.75 eV": 14, "1 eV": 12, "1.25 eV": 11, "1.5 eV": 9.1, "2 eV": 8.7, "3 eV": 10, "5 eV": 11}, "colour_CIELAB": {"L*": 64, "a*": 3, "b*": -5, "C*": 6}, "sunlight_absorbed_by_an_opaque_piece_percent": 62, "daylight_through_a_10_nm_film_percent": 45, "width_of_hyperbolic_range_eV": 0.0, "absorption_of_a_small_sphere_in_water_um2_per_um3": {"400 to 700 nm": 13, "700 to 1350 nm": 8.5}, "mean_interband_ε2_from_800_to_2500_nm": 12}, "structure": {"cell": {"a": 10.346, "c": 6.559}, "sites": [["La", "2a", 0, 0, 0], ["La", "8h", 0.2112, 0.4027, 0], ["Ge", "2b", 0, 0, 0.5], ["Bi", "8h", 0.0954, 0.698, 0]], "relaxed_in": "r²SCAN+rVV10", "starting_structure": "a calculated one from the Alexandria database"}, "ground_state": {"method": "r²SCAN+rVV10", "program": "dft", "energy_above_hull_meV_per_atom": 66, "magnetic_order": "none"}, "notes_on_the_results": {"notes": ["The free electrons' plasma energy is 2.56 eV (2.5 across c and 2.8 along c). The plasmon is given for light polarised along c, where the crystal conducts best. That polarisation's ε₁ first rises through zero at 0.78 eV, but with an ε₂ of 14 that is too damped to count as a plasmon. The lowest zero that is sharp, or has little loss, is the plasmon at 9.67 eV.", "Up to 8 eV, the mean ε₂ of the transitions between bands has local peaks of 12 at 3.6 eV and 11 at 4.8 eV. For light polarised along c, the ε₂ of the transitions between bands is already over 1 at 0.3 eV, the lowest energy that is looked at, so no onset is given. A clear window, in which it stays under 1 just above the plasmon, is looked for only where the plasmon lies under 5 eV.", "The absorption of a small sphere of it in water has no strong, clear peak between 0.5 and 5 eV, but rises to 48 μm² per μm³ by 5 eV. The sphere's plasmon needs ε₁ near −3.5 and a small ε₂.", "From 4.79 eV to 4.90 eV, ε₁ is negative for one polarisation and positive for another. But to count as hyperbolic it has to be larger in size than ε₂ in both, and no such range is 0.05 eV wide. Within that stretch it comes nearest at 4.84 eV, where ε is 0.50 + 11i across c and −0.43 + 11i along c.", "The remaining notes are on the crystal's structure and ground state.", "Spin–orbit coupling takes the ground state's density of states at the Fermi level from 0.55 to 0.40 per eV per atom. So large a change may come from a sharp peak, and is then unreliable."]}, "run_times": {"this_property": ["r²SCAN+rVV10 single point with independent-particle optics (10 atoms, 180 k-points, 90-point k-mesh for the optics, 218 bands, k·p interpolation between the k-points): 1.8 min on 4 vCPUs (AMD EPYC)."]}}